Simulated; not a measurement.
{"material": "amorphous SiO₂/largely crystalline HfO₂ with an oxide layer of 75% Pb and 25% Ce", "family": "dipole layers between amorphous silica and largely crystalline hafnia", "design": {"dopant": "Pb", "codopant": "Ce", "share": 25}, "added_cations_1e14_per_cm2": {"Ce": 1.81, "Pb": 5.44}, "method": "Learned potentials made this structure. NEP89 quenched the two films, and PET-MAD relaxed them, and then, with every mass set to 25 u, melted the middle of the stack at 5000 K, held it at 3200 K for 4.5 ps, cooled it to 1400 K in 9 ps and then to 100 K, and relaxed it. r²SCAN at 500 eV (PAW, Γ point, dipole correction) then relaxed it for up to 12 steps, towards 0.12 eV/Å. Atoms tagged 0 stayed where the potentials put them, and those tagged 2 moved as one body. The undoped stacks' and crystalline oxides' values were calculated beforehand in the DFT code, with the same PAW files. A threshold shift is the vacuum step of a blank, which is the same stack with a layer of HfO₂, less this stack's.", "check_against_measurements": "This method missed its check: for six elements, differences between mean shifts were 0.32 V off, where 0.25 was allowed and predicting no change gives 0.44. That supports a large change's direction, and not its size. The other quantities are unchecked. No measured shift was compared for Ce. No measured shift was compared for Pb.", "limits": "There is no silicon channel, gate metal or fixed charge, and the layer was put at the interface by hand. The potentials have no explicit long-range electrostatics. PET-MAD's energies favour large dipoles more than r²SCAN's do, so it probably exaggerates differences between layers. The slab's free faces can set its gap. The melt's height is fixed by an assumed volume for each oxide, which the added thickness mostly repeats.", "note": "This is one small glass. Its step scatters from glass to glass by 0.6 to 1.2 V, depending on the layer, so only the mean of many is a prediction. A state's shares are as the DFT code divides it among the atoms, and another division would give other shares.", "zero_of_the_shifts": "The blank only adds HfO₂ to HfO₂, which should shift nothing, yet its vacuum step lies 0.26 ± 0.05 V from that of the stack with no layer, for an unknown cause. So the zero of these shifts is unsure by about that much, and those from the blank were mostly more negative than the measured ones.", "threshold_shift_of_all_cells_V": {"mean": -0.707, "standard_error": 0.065, "cells": 122, "mean_from_the_stack_with_no_layer": -0.448}, "r2SCAN": {"vacuum_step_hafnia_less_silica_eV": -0.311, "slab_gap_eV": 1.283, "highest_filled_state_shares": {"O": 0.95, "Si": 0.0, "Hf": 0.05, "Ce": 0.0, "Pb": 0.0}, "lowest_empty_state_shares": {"O": 0.05, "Si": 0.0, "Hf": 0.0, "Ce": 0.95, "Pb": 0.0}, "threshold_shift_V": -1.297, "largest_force_left_eV_per_angstrom": 0.047, "dopants": {"Ce": {"effective_coordination_number": 4.89, "oxygen_bond_angstrom": 2.235, "share_of_its_oxygens_on_Si": 0.08, "share_of_its_oxygens_on_Hf": 0.83}, "Pb": {"effective_coordination_number": 3.56, "oxygen_bond_angstrom": 2.347, "share_of_its_oxygens_on_Si": 0.39, "share_of_its_oxygens_on_Hf": 0.67}}, "Si_O_Si_bridges": 43, "oxygens_on_one_Si": 10, "O_O_bonds": 0}, "structure_from_the_learned_potentials": {"cell_angstrom": [10.5, 10.5, 29.0], "elements": "O O O Si O Si O Si O O O Si Si O Si O Si O O Si O O O Si Si O O O Si Si O Si O Si O Si O Si O Si O O Si O Si O O O O Si O O O O O O O O O O Si O Si O Si O O O O O Si O Hf Hf O Hf O O O O O O Hf O Hf Hf O Hf O Hf O O O O O Hf Hf Hf O O Hf O Hf O O O O Hf Hf O O O Hf O O O Hf O O Hf O O O Hf O O O O O O Hf O Hf O O O Hf O O Hf O O Hf O Ce O Ce O Pb Pb O Pb Pb Pb O O Pb O O O O O", "tags": "111010011010001111101001000000111001010101100100101101010011110010001110222112122122121111221112111212121121212122121122212221212111212212121221111111111111111111", "positions_angstrom": [[2.599, 5.705, 9.708], [3.058, 2.602, 10.796], [4.572, 0.636, 9.689], [3.048, 6.274, 8.274], [5.577, 5.332, 9.191], [3.704, 4.766, 5.808], [3.866, 1.414, 7.319], [4.509, 1.842, 10.794], [0.485, 9.639, 12.057], [5.513, 8.206, 5.194], [6.518, 5.332, 11.608], [8.765, 9.824, 6.126], [5.03, 0.634, 8.136], [2.208, 0.648, 5.37], [1.868, 8.958, 11.469], [4.748, 1.306, 12.29], [5.58, 6.929, 8.827], [8.873, 8.078, 11.589], [8.916, 1.831, 9.493], [8.962, 6.721, 6.318], [6.11, 7.488, 13.074], [8.94, 5.704, 7.597], [10.147, 10.12, 5.282], [2.619, 6.023, 11.283], [7.987, 1.631, 8.113], [7.657, 6.452, 5.347], [0.04, 3.918, 8.754], [5.44, 9.821, 7.244], [5.764, 9.775, 5.637], [8.961, 4.293, 8.394], [3.181, 9.302, 12.246], [5.696, 6.763, 11.686], [0.935, 1.279, 9.012], [3.611, 1.467, 5.718], [2.461, 5.691, 5.205], [6.27, 7.222, 14.687], [8.666, 0.412, 7.316], [8.166, 1.185, 13.014], [1.766, 6.825, 7.452], [0.828, 10.143, 8.962], [6.324, 6.992, 7.391], [7.97, 4.394, 9.7], [1.854, 3.069, 11.792], [6.371, 1.542, 8.186], [6.106, 6.777, 5.786], [8.563, 0.213, 11.78], [8.414, 3.063, 7.464], [5.112, 5.533, 5.382], [1.947, 9.396, 9.88], [1.471, 6.856, 5.843], [6.018, 7.579, 10.28], [9.913, 9.684, 9.663], [4.819, 0.511, 5.042], [2.047, 4.699, 12.042], [8.879, 8.308, 6.722], [5.623, 3.034, 10.449], [3.632, 4.993, 7.429], [3.628, 3.132, 5.396], [1.62, 7.285, 11.561], [9.548, 1.83, 13.649], [9.524, 9.495, 11.267], [6.802, 5.779, 15.163], [1.202, 9.896, 5.788], [1.726, 8.403, 5.309], [6.422, 4.418, 10.232], [1.096, 9.805, 7.393], [4.09, 7.516, 8.472], [7.354, 10.024, 5.31], [7.25, 2.496, 12.775], [0.413, 2.819, 11.075], [10.458, 2.433, 9.57], [10.402, 6.494, 5.576], [4.281, 9.392, 23.524], [9.538, 9.387, 23.536], [5.428, 0.639, 23.958], [8.883, 6.435, 15.868], [2.618, 3.658, 17.779], [0.502, 2.387, 22.14], [10.082, 2.448, 18.545], [5.754, 5.891, 22.139], [5.424, 4.142, 23.953], [1.845, 10.211, 14.959], [4.277, 5.889, 23.524], [8.284, 2.388, 21.953], [7.935, 10.038, 15.969], [1.619, 0.639, 22.422], [7.176, 4.099, 20.246], [0.729, 1.33, 14.571], [9.668, 4.757, 19.277], [8.067, 5.885, 19.726], [0.505, 9.389, 22.141], [8.279, 5.891, 21.953], [7.818, 9.475, 18.126], [4.382, 1.728, 18.425], [4.582, 6.474, 18.283], [1.614, 7.638, 22.418], [3.095, 1.954, 16.89], [6.041, 0.658, 18.432], [7.821, 6.443, 17.765], [2.988, 0.644, 23.897], [0.943, 9.253, 16.552], [0.181, 7.634, 23.951], [0.753, 6.001, 19.823], [5.424, 7.64, 23.955], [9.14, 5.686, 13.988], [6.898, 0.841, 20.281], [8.242, 0.64, 23.915], [0.502, 3.956, 17.589], [4.278, 2.389, 23.526], [4.997, 9.412, 19.049], [3.027, 5.886, 21.935], [7.549, 8.142, 15.332], [1.615, 4.137, 22.419], [3.033, 9.4, 21.936], [1.883, 0.56, 20.319], [5.759, 9.392, 22.145], [8.291, 2.364, 19.756], [10.297, 7.776, 15.94], [2.984, 4.14, 23.892], [9.536, 2.385, 23.536], [0.499, 5.886, 22.136], [9.631, 7.278, 20.012], [8.239, 7.64, 23.91], [6.869, 4.14, 22.435], [0.181, 4.136, 23.954], [0.061, 9.368, 18.516], [3.031, 2.387, 21.935], [9.399, 0.553, 20.161], [2.985, 7.641, 23.887], [2.0, 0.398, 17.618], [8.771, 9.1, 19.85], [7.101, 7.695, 20.179], [9.533, 5.885, 23.535], [1.871, 2.296, 13.196], [8.238, 4.138, 23.909], [8.288, 9.397, 21.954], [0.5, 0.763, 18.994], [0.185, 0.636, 23.956], [9.65, 4.649, 16.371], [6.873, 0.64, 22.439], [4.155, 1.931, 15.271], [5.758, 2.39, 22.146], [6.868, 7.64, 22.436], [1.642, 4.254, 20.297], [5.98, 7.841, 17.794], [1.143, 2.553, 16.061], [2.942, 9.213, 19.447], [1.183, 5.863, 17.926], [4.176, 10.069, 14.035], [9.592, 6.052, 11.844], [9.899, 0.176, 15.977], [3.101, 6.263, 16.579], [8.112, 3.708, 14.71], [3.838, 3.771, 19.834], [4.994, 7.688, 15.543], [4.122, 6.364, 11.781], [5.009, 3.081, 13.576], [2.557, 8.32, 17.344], [7.504, 0.318, 14.228], [1.846, 7.62, 20.314], [7.426, 2.032, 18.02], [6.057, 10.309, 16.595]]}, "structure_after_r2SCAN": {"cell_angstrom": [10.5, 10.5, 29.0], "elements": "O O O Si O Si O Si O O O Si Si O Si O Si O O Si O O O Si Si O O O Si Si O Si O Si O Si O Si O Si O O Si O Si O O O O Si O O O O O O O O O O Si O Si O Si O O O O O Si O Hf Hf O Hf O O O O O O Hf O Hf Hf O Hf O Hf O O O O O Hf Hf Hf O O Hf O Hf O O O O Hf Hf O O O Hf O O O Hf O O Hf O O O Hf O O O O O O Hf O Hf O O O Hf O O Hf O O Hf O Ce O Ce O Pb Pb O Pb Pb Pb O O Pb O O O O O", "tags": "111010011010001111101001000000111001010101100100101101010011110010001110222112122122121111221112111212121121212122121122212221212111212212121221111111111111111111", "positions_angstrom": [[2.622, 5.725, 9.715], [3.142, 2.668, 10.695], [4.594, 0.635, 9.688], [3.048, 6.274, 8.274], [5.584, 5.344, 9.185], [3.704, 4.766, 5.808], [3.866, 1.414, 7.319], [4.568, 1.877, 10.753], [0.637, 9.706, 12.025], [5.513, 8.206, 5.194], [6.565, 5.348, 11.58], [8.765, 9.824, 6.126], [5.03, 0.634, 8.136], [2.208, 0.648, 5.37], [2.009, 9.008, 11.441], [4.868, 1.387, 12.246], [5.585, 6.939, 8.823], [9.002, 8.145, 11.673], [8.943, 1.837, 9.479], [8.962, 6.721, 6.318], [6.275, 7.502, 13.027], [8.94, 5.704, 7.597], [10.147, 10.12, 5.282], [2.694, 6.069, 11.284], [7.987, 1.631, 8.113], [7.657, 6.452, 5.347], [0.04, 3.918, 8.754], [5.44, 9.821, 7.244], [5.764, 9.775, 5.637], [8.961, 4.293, 8.394], [3.345, 9.34, 12.177], [5.777, 6.791, 11.665], [0.966, 1.287, 9.001], [3.611, 1.467, 5.718], [2.461, 5.691, 5.205], [6.642, 7.269, 14.613], [8.666, 0.412, 7.316], [8.429, 1.295, 12.961], [1.766, 6.825, 7.452], [0.891, 10.152, 8.96], [6.324, 6.992, 7.391], [7.995, 4.411, 9.696], [1.963, 3.119, 11.725], [6.371, 1.542, 8.186], [6.106, 6.777, 5.786], [8.749, 0.308, 11.72], [8.414, 3.063, 7.464], [5.112, 5.533, 5.382], [2.047, 9.424, 9.842], [1.471, 6.856, 5.843], [6.073, 7.598, 10.25], [9.998, 9.657, 9.658], [4.819, 0.511, 5.042], [2.118, 4.743, 12.023], [8.879, 8.308, 6.722], [5.706, 3.04, 10.41], [3.632, 4.993, 7.429], [3.628, 3.132, 5.396], [1.717, 7.342, 11.565], [9.828, 1.911, 13.583], [9.659, 9.537, 11.275], [7.179, 5.824, 15.068], [1.202, 9.896, 5.788], [1.726, 8.403, 5.309], [6.456, 4.442, 10.21], [1.096, 9.805, 7.393], [4.09, 7.516, 8.472], [7.354, 10.024, 5.31], [7.494, 2.598, 12.743], [0.503, 2.843, 11.049], [10.488, 2.439, 9.565], [10.402, 6.494, 5.576], [4.892, 9.543, 23.358], [10.149, 9.538, 23.37], [6.039, 0.79, 23.792], [9.317, 6.508, 15.707], [3.14, 3.775, 17.591], [1.113, 2.538, 21.973], [10.594, 2.597, 18.409], [6.365, 6.042, 21.973], [6.035, 4.293, 23.787], [2.222, 10.32, 14.841], [4.888, 6.039, 23.357], [8.895, 2.538, 21.787], [8.373, 10.05, 15.824], [2.23, 0.79, 22.255], [7.755, 4.244, 20.084], [1.023, 1.396, 14.524], [10.25, 4.91, 19.118], [8.655, 6.019, 19.58], [1.116, 9.54, 21.975], [8.89, 6.042, 21.786], [8.326, 9.578, 17.976], [4.853, 1.767, 18.265], [5.046, 6.588, 18.212], [2.225, 7.789, 22.251], [3.56, 2.044, 16.742], [6.559, 0.779, 18.282], [8.317, 6.545, 17.616], [3.599, 0.795, 23.73], [1.394, 9.32, 16.449], [0.792, 7.784, 23.785], [1.325, 6.155, 19.665], [6.035, 7.79, 23.788], [9.481, 5.702, 13.845], [7.442, 0.973, 20.116], [8.853, 0.79, 23.748], [1.011, 4.098, 17.435], [4.89, 2.539, 23.36], [5.534, 9.523, 18.962], [3.638, 6.036, 21.768], [7.969, 8.182, 15.128], [2.226, 4.288, 22.252], [3.644, 9.551, 21.77], [2.428, 0.721, 20.144], [6.37, 9.543, 21.978], [8.807, 2.496, 19.59], [10.679, 7.896, 15.815], [3.596, 4.291, 23.726], [10.147, 2.536, 23.37], [1.11, 6.037, 21.97], [10.202, 7.424, 19.854], [8.85, 7.79, 23.743], [7.48, 4.29, 22.269], [0.792, 4.287, 23.787], [0.575, 9.501, 18.393], [3.643, 2.538, 21.769], [9.929, 0.692, 20.006], [3.596, 7.792, 23.72], [2.478, 0.484, 17.474], [9.324, 9.236, 19.691], [7.67, 7.824, 20.013], [10.144, 6.036, 23.369], [2.101, 2.338, 13.106], [8.849, 4.289, 23.743], [8.899, 9.548, 21.787], [1.008, 0.916, 18.852], [0.796, 0.787, 23.79], [10.137, 4.755, 16.215], [7.485, 0.791, 22.272], [4.616, 1.96, 15.132], [6.369, 2.54, 21.979], [7.48, 7.791, 22.27], [2.233, 4.412, 20.121], [6.482, 7.929, 17.731], [1.584, 2.629, 15.957], [3.477, 9.395, 19.293], [1.709, 5.999, 17.758], [4.491, 10.134, 13.896], [9.725, 6.099, 11.709], [10.303, 0.258, 15.892], [3.63, 6.368, 16.452], [8.451, 3.736, 14.736], [4.408, 3.933, 19.648], [5.45, 7.782, 15.552], [4.198, 6.411, 11.776], [5.31, 3.202, 13.457], [3.04, 8.442, 17.193], [7.81, 0.403, 14.166], [2.426, 7.776, 20.136], [7.899, 2.189, 17.858], [6.522, 10.329, 16.501]]}, "run_times": ["melt and quench of 2 cells with the learned potential PET-MAD, 64 runs (162 atoms): 2,190 to 7,304 s each on 4 vCPUs (AMD EPYC, Intel Xeon).", "r²SCAN relaxation, 128 runs (162 atoms): 320 to 14,587 s each on 16 vCPUs (AMD EPYC, Intel Xeon).", "HSE06 single point, 3 runs (162 atoms): 591 to 923 s each on 16 vCPUs (AMD EPYC)."]}